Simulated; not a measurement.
{"formula": "Sr2CoO4", "space_group": "Cmce", "property": "magnetic ordering temperature, exchange couplings and magnons", "method": {"name": "r²SCAN+U (U = 2.3 eV on Co) fit to collinear orders' energies, with a classical Monte Carlo", "program": "The DFT code and UppASD 6.0.2", "known_error": "On oxides and fluorides with a U it was mostly too low, and came within a quarter of the measured ordering temperature for 7 of 9 in our first test but only 1 of 11 in a second, where it gave 0.1 to 2 times the measured one, and it was far too high for a ferromagnetic iodide."}, "notes": ["These values belong to the calculated collinear order, which may well not be the real one, and another order would have others.", "The couplings are from the energies of collinear orders, with the relaxed crystal held. 12 runs were made, in cells of up to 56 atoms. The k-meshes have 32 to 72 points.", "The model leaves out anisotropy, which can hold a collinear order against a small gain.", "The Curie–Weiss temperature is much rougher than an ordering temperature, and can have the wrong sign where couplings compete.", "A coupling's neighbours are the number of such pairs that an atom of its first site has, on average.", "With the same couplings, quantum spins S would have mean-field and Curie–Weiss temperatures (S + 1)/S times as large as these classical ones.", "With a U the couplings and magnons may still be too strong. Classical spins order too low, which can hide that in the temperature.", "The remaining notes are on the crystal's structure and ground state.", "In our tests on oxides, the gap in r²SCAN with a U missed measured ones by 0.5 eV on average, and was about as often too wide as too narrow.", "r²SCAN+U can choose the wrong magnetic order, or give one to a crystal that really has none."], "caution": "Some of these results are doubtful; see the notes after them.", "structure": {"cell": {"a": 12.538, "b": 5.415, "c": 5.415}, "sites": [["Sr", "8d", 0.3552, 0, 0], ["Co", "4a", 0, 0, 0], ["O", "8d", 0.1585, 0, 0], ["O", "8f", 0, 0.2301, 0.2301]], "relaxed_in": "r²SCAN+U (U = 2.3 eV on Co)", "starting_structure": "a calculated one from the Alexandria database"}, "values": {"curie_temperature_K": null, "mean_field_temperature_K": null, "curie_weiss_temperature_K": 290, "model_keeps_the_order": false, "magnon_bandwidth_meV": null, "mean_spins_with_what_they_induce_μB": {"Co": 3.0}, "chief_couplings": [{"pair": "Co–Co", "distance_Å": 3.83, "neighbours": 4, "J_meV": 28.1}, {"pair": "Co–Co", "distance_Å": 5.42, "neighbours": 2, "J_meV": 1.3}, {"pair": "Co–Co", "distance_Å": 5.42, "neighbours": 2, "J_meV": 1.0}, {"pair": "Co–Co", "distance_Å": 7.66, "neighbours": 2, "J_meV": -21.1}]}, "ground_state": {"method": "r²SCAN+U", "program": "dft", "energy_above_hull_meV_per_atom": 0, "magnetic_order": "ferromagnetic", "kind_of_order_is_decided_in_this_method": false}, "notes_on_the_results": {"notes": ["They are fitted to E = −Σ J e·e over pairs of unit vectors, so a positive J favours parallel spins. There are 6 couplings, out to 7.7 Å, which take in those of longer bonds. Of the couplings, 2 are too small to tell from none, and taken as none. The fit has no separate term for one bond within that reach, at 7.66 Å, so its coupling is either missing or taken in by others. The fit misses the energies by 0.80 meV per spin, where those energies span 110 meV per spin.", "All of one atom's couplings add up to: Co +74.9 meV.", "Cooled in UppASD, the model ends in a spiral or canted state, 3.6 meV per spin below this order. That gain is 8.7% of the cooled state's energy. In that state the Co–Co pairs at 3.83 Å that are parallel in this order have a mean cosine of +0.69, and the Co–Co pairs at 7.66 Å that are parallel in this order have a mean cosine of −0.03.", "In a classical Monte Carlo (UppASD) the cooled state orders at 40 K, against 317 K in mean field. Since that state isn't the collinear order that was calculated, neither of its temperatures is given as a value. In one direction its order has next to no stiffness, since its layers or chains are hardly coupled or since couplings cancel, and a lone layer or chain of such spins never quite orders. So the Monte Carlo's figure is only an estimate: the temperature at which the order spreads across the finite sample that was simulated, or across one of its layers. Whether and where the real crystal orders would depend on its anisotropy and on quantum fluctuations, which are left out.", "The remaining notes are on the crystal's structure and ground state.", "The crystal's relaxation began in space group C2/m with 28 atoms in the primitive cell, and ended within 0.03 Å of the higher symmetry of space group Cmce.", "The magnetic order is undecided, since the lowest states are too close to rank with confidence."]}, "run_times": {"this_property": ["r²SCAN+U single point, 12 runs (spin-polarised): from 16 s (28 atoms, 72 k-points) to 66 s (56 atoms, 36 k-points) on 16 vCPUs (AMD EPYC), summing to 6.6 min.", "UppASD, classical Heisenberg Monte Carlo temperature scan with the model's ground state (4 spins and 20 couplings per cell, supercells of some thousands of spins): 1.7 min on 16 vCPUs (AMD EPYC).", "Together these used 2.2 vCPU-hours."]}}